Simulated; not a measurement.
{"formula": "Mg2TeSe", "space_group": "I-42d", "property": "Seebeck coefficient against doping and temperature", "of": {"carriers": "holes"}, "method": {"name": "Boltzmann equation at a constant relaxation time, on r²SCAN's bands with spin–orbit coupling and without rVV10", "program": "The DFT code and BoltzTraP2 26.3.1"}, "notes": ["BoltzTraP2 interpolated the bands from 100 k-points that symmetry leaves distinct, and misses further points near the edges by about 1 meV.", "Each mass is that of one parabolic band with as many holes and the same conductivity or Seebeck coefficient.", "The values without an axis are for grains of all orientations side by side.", "While one sign of carrier conducts, the coefficient depends on how the relaxation time changes with energy, and not on its length. The second set of values has scattering in proportion to the density of states, which in doped crystals missed measurements by more, nearly always falling short, and sometimes had the wrong sign.", "The highest power factor is sought among the dopings of 10¹⁷ to 10²¹ per cm³ that give the coefficient the carriers' own sign, and leave the Fermi level within 0.5 eV of the gap.", "Doping only moves the Fermi level in the static crystal's bands, which is crude at 10²¹ per cm³. Phonon drag and polarons are left out, and whether the crystal can be so doped or so heated isn't calculated.", "The remaining notes are on the crystal's structure and ground state.", "The gap in r²SCAN+rVV10 is typically 20 to 30% too narrow, by our tests.", "With spin–orbit coupling a gap in r²SCAN+rVV10 is usually too narrow, so it needn't be nearer the real one than the gap without."], "caution": "Some of these results are doubtful; see the notes after them.", "structure": {"cell": {"a": 6.189, "c": 12.314}, "sites": [["Mg", "8d", 0.2773, 0.25, 0.125], ["Te", "4a", 0, 0, 0], ["Se", "4b", 0, 0, 0.5]], "relaxed_in": "r²SCAN+rVV10", "starting_structure": "a calculated one from the Alexandria database"}, "values": {"net_doping_per_cm3": [1e+18, 1e+19, 1e+20, 1e+21], "seebeck_coefficient_microvolt_per_K": {"300 K": [556, 363, 200, 85], "600 K": [697, 500, 308, 138], "900 K": [755, 557, 360, 174]}, "seebeck_coefficient_with_scattering_by_density_of_states_microvolt_per_K": {"300 K": [426, 234, 85, 32], "600 K": [575, 378, 194, 68], "900 K": [660, 462, 269, 110]}, "seebeck_coefficient_by_axis_microvolt_per_K": {"a": {"300 K": [577, 383, 214, 81], "600 K": [699, 501, 307, 128], "900 K": [748, 549, 352, 162]}, "c": {"300 K": [533, 341, 182, 92], "600 K": [695, 498, 309, 153], "900 K": [765, 566, 371, 188]}}, "conductivity_over_relaxation_time_1e18_per_ohm_m_s": {"300 K": [0.02, 0.19, 1.7, 14], "600 K": [0.014, 0.14, 1.4, 12], "900 K": [0.011, 0.11, 1.1, 9.7]}, "conductivity_over_relaxation_time_by_axis_1e18_per_ohm_m_s": {"a": {"300 K": [0.015, 0.15, 1.4, 12], "600 K": [0.012, 0.12, 1.2, 9.9], "900 K": [0.0094, 0.093, 0.92, 7.9]}, "c": {"300 K": [0.029, 0.28, 2.2, 16], "600 K": [0.018, 0.18, 1.8, 15], "900 K": [0.015, 0.15, 1.5, 13]}}, "fermi_level_below_the_valence_band_top_eV": {"300 K": [-0.09, -0.03, 0.04, 0.15], "600 K": [-0.27, -0.15, -0.03, 0.13], "900 K": [-0.48, -0.3, -0.12, 0.09]}, "conductivity_mass_in_electron_masses": {"300 K": [1.4, 1.5, 1.7, 2.1], "600 K": [2.0, 2.0, 2.1, 2.4], "900 K": [2.5, 2.5, 2.6, 2.9]}, "seebeck_mass_in_electron_masses": {"300 K": [1.6, 1.7, 2.1, 3.0], "600 K": [2.4, 2.4, 2.5, 2.7], "900 K": [2.5, 2.5, 2.5, 2.5]}, "highest_power_factor_over_relaxation_time_1e10_W_per_m_K2_s": {"300 K": 10, "600 K": 23, "900 K": 29}, "doping_at_that_power_factor_per_cm3": {"300 K": 7e+20, "600 K": 8e+20, "900 K": 1e+21}, "seebeck_coefficient_at_that_power_factor_microvolt_per_K": {"300 K": 105, "600 K": 157, "900 K": 177}, "gap_of_these_bands_eV": 2.89}, "ground_state": {"method": "r²SCAN+rVV10", "program": "dft", "energy_above_hull_meV_per_atom": 22, "magnetic_order": "none"}, "notes_on_the_results": {"notes": ["The bands have a gap of 2.89 eV, against a gap of 3.06 eV without spin–orbit coupling.", "Within 0.3 eV of their top, the valence bands have maxima at Γ (one valley) and at Γ (one valley, 0.10 eV lower).", "The remaining notes are on the crystal's structure and ground state.", "An estimate puts this formula's other structure higher. It rests on a stored DFT result in the DFT code's r²SCAN, shifted by a fit to the scale of the DFT code's r²SCAN+rVV10. Only the shift depends on a structure that a learned potential relaxed."], "on_the_method": {"known_error": "In our only tests with gaps over 1 eV in r²SCAN, on three oxides and TiCoSb, whose gaps reach 2.2 eV, it fell short of all 14 measured coefficients, typically by a third."}}, "run_times": {"this_property": ["r²SCAN single point, 2 runs (8 atoms): 7 s (36 k-points) and 9 s (144 k-points) on 4 vCPUs (AMD EPYC).", "r²SCAN single point with band energies, 2 runs (8 atoms, 36 k-points): 10 s (bands at 9 k-points) and 12 s (bands at 49 k-points) on 4 vCPUs (AMD EPYC).", "r²SCAN+SOC single point with band energies, 3 runs (8 atoms, 36 k-points): from 13 s (bands at 22 k-points) to 31 s (bands at 76 k-points) on 16 vCPUs (AMD EPYC), summing to 60 s.", "r²SCAN+SOC single point with band energies (8 atoms, 36 k-points, bands at 3 k-points): 18 s on 4 vCPUs (AMD EPYC).", "BoltzTraP2, band interpolation and Boltzmann transport (8 atoms, 20 bands, 100 irreducible k-points): 9 s on 4 vCPUs (Intel Xeon).", "BoltzTraP2, band interpolation and search for valleys (8 atoms, 20 bands, 100 irreducible k-points): 5 s on 4 vCPUs (Intel Xeon).", "Together these used 21 vCPU-minutes."]}}